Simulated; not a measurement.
{"formula": "CsMn(CO3)2", "space_group": "P-1", "property": "electric field gradients and quadrupole couplings", "method": {"name": "r²SCAN+U (U = 1.7 eV on Mn)", "program": "dft", "known_error": "In our tests on 74 crystals, none a known magnet or with a U, 83 quadrupole couplings lay typically 10% from the measured ones, but small ones can be far off, and in four salts with nearly degenerate d orbitals Fe's Mössbauer splittings were mostly 1.6 to 3 times too large."}, "notes": ["The gradients are for atoms at rest. Vzz is the tensor's principal value of largest size. A coupling is the size of eQVzz/h, for the isotope's tabulated quadrupole moment Q (Stone, IAEA, INDC(NDS)-0833, 2021). A site's number counts its element's sites in the structure's order.", "The gradients are those of the magnetic state, whose order, uneven filling of the orbitals or slight distortion can give a site a gradient or an asymmetry that the structure's symmetry forbids. Where it makes a site's atoms differ, the largest is given. An NQR line leaves out the hyperfine field of that order, which would split it.", "The remaining notes are on the crystal's structure and ground state.", "In our tests on oxides, the gap in r²SCAN with a U missed measured ones by 0.5 eV on average, and was about as often too wide as too narrow.", "r²SCAN+U can choose the wrong magnetic order, or give one to a crystal that really has none."], "caution": "Some of these results are doubtful; see the notes after them.", "structure": {"cell": {"a": 4.717, "b": 4.93, "c": 7.355, "alpha": 92.45, "beta": 106.38, "gamma": 118.21}, "sites": [["Cs", "1a", 0, 0, 0], ["Mn", "1g", 0, 0.5, 0.5], ["C", "2i", 0.4414, 0.2382, 0.6627], ["O", "2i", 0.201, 0.2956, 0.6679], ["O", "2i", 0.2767, 0.5287, 0.3429], ["O", "2i", 0.407, 0.9728, 0.6816]], "relaxed_in": "r²SCAN+U (U = 1.7 eV on Mn)", "starting_structure": "a guess, made by putting other elements into another crystal's structure, and relaxing or resizing it with learned potentials"}, "values": {"sites": {"Cs": {"Vzz_1e21_V_per_m2": -18.4, "asymmetry": 0.15, "isotope": "133Cs", "quadrupole_coupling_size_MHz": 1.53, "highest_NQR_line_MHz": 0.327}, "Mn": {"Vzz_1e21_V_per_m2": -3.39, "asymmetry": 0.2, "Vzz_axis": "at 80° to its shortest bond (to O)", "isotope": "55Mn", "quadrupole_coupling_size_MHz": 27.1, "highest_NQR_line_MHz": 8.06}, "C": {"Vzz_1e21_V_per_m2": 2.86, "asymmetry": 0.34}, "O1": {"Vzz_1e21_V_per_m2": 12.8, "asymmetry": 0.79, "isotope": "17O", "quadrupole_coupling_size_MHz": 7.91, "highest_NQR_line_MHz": 2.16}, "O2": {"Vzz_1e21_V_per_m2": 13.0, "asymmetry": 0.88, "isotope": "17O", "quadrupole_coupling_size_MHz": 8.03, "highest_NQR_line_MHz": 2.17}, "O3": {"Vzz_1e21_V_per_m2": -13.2, "asymmetry": 0.75, "isotope": "17O", "quadrupole_coupling_size_MHz": 8.16, "highest_NQR_line_MHz": 2.25}}}, "ground_state": {"method": "r²SCAN+U", "program": "dft", "energy_above_hull_meV_per_atom": 0, "magnetic_order": "antiferromagnetic"}, "notes_on_the_results": {"notes": ["By Löwdin's projections, Mn's d orbitals hold 4.96 electrons, and dxy + dx²−y² − (dxz + dyz)/2 − dz² is −0.39, with z along the axis of Vzz. These counts move charge from anions to cations, so they compare only between sites with like neighbours, and to about 0.03 electron. A positive imbalance makes Vzz more positive, but uneven p orbitals, which aren't counted, often outweigh it.", "Where the asymmetry is near 1, Vzz's sign and axis say little.", "The remaining notes are on the crystal's structure and ground state.", "The electrons with a U may settle in several states, and this is the lowest that a search found in this cell."]}, "run_times": {"this_property": ["r²SCAN+U single point with electric field gradients (20 atoms, 144 k-points, spin-polarised): 34 s on 16 vCPUs (Intel Xeon).", "r²SCAN+U single point (20 atoms, 144 k-points, spin-polarised): 52 s on 16 vCPUs (Intel Xeon).", "Together these used 23 vCPU-minutes."]}}